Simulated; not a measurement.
{"formula": "YSi", "space_group": "Cmcm", "property": "relaxed structure and ground state", "method": {"name": "MS2", "program": "VASP 6.6.1", "in_general": "The crystal is relaxed with density functional theory in VASP, a plane-wave PAW code, using MS2, a meta-GGA functional, with spin. DFT starts from a learned potential's guess (PET-MAD or PET-OMat) where that lies near the starting structure, and from the starting structure too where the guess goes far. A few collinear magnetic orders are tried wherever a moment survives, and the relaxation keeps the starting symmetry unless such an order lowers it. All this is at 0 K, for perfectly ordered crystals, without zero-point energy, spin–orbit coupling, a Hubbard U or long-range dispersion forces. VASP gives the energies, forces and stresses, and our own optimiser moves the atoms and the cell, with the stress corrected for the finite cutoff. In our tests, runs on one structure settled in states up to 0.17 eV per atom apart, and volumes were up to 8% too small."}, "structure": {"cell": {"a": 4.283, "b": 10.51, "c": 3.815}, "sites": [["Y", "4c", 0, 0.1407, 0.25], ["Si", "4c", 0, 0.4248, 0.25]], "relaxed_in": "MS2", "starting_structure": "a calculated one from the Materials Project", "before_relaxation": {"space_group": "Cmcm", "cell": {"a": 4.287, "b": 10.568, "c": 3.834}, "sites": [["Y", "4c", 0, 0.1406, 0.25], ["Si", "4c", 0, 0.4245, 0.25]]}}, "values": {"volume_Å3_per_atom": 21.47, "density_g_per_cm3": 4.52, "formation_energy_eV_per_atom": -0.829, "band_gap_eV": 0.0, "magnetic_order": "none"}, "notes_on_the_results": {"notes": ["Relaxed YSi: space group Cmcm, 4 atoms in the primitive cell, 21.47 Å³ per atom, 4.52 g/cm³", "Neighbours: Y has 7 Si (4 at 2.95, 1 at 2.99 and 2 at 3.12 Å) and 6 Y (2 at 3.52 and 4 at 3.67 Å). Si has 2 Si at 2.48 Å (101° apart) and 7 Y (4 at 2.95, 1 at 2.99 and 2 at 3.12 Å).", "Formation energy: −0.829 eV per atom, from hcp Y (space group P6_3/mmc, ferromagnetic in MS2, unlike the real metal) and Si (space group Fd-3m).", "Magnetism: no moments. No lower state came from starting with parallel spins.", "Band gap (MS2): none, so it is a metal. The density of states at the Fermi level, averaged over about 0.1 eV, is 0.50 per eV per atom."]}, "run_times": {"this_calculation": ["VASP, MS2 single point, 3 runs (4 atoms, light settings): from 46 s (270 k-points) to 97 s (270 k-points, spin-polarised) on 4 vCPUs (AMD EPYC), summing to 3.3 min.", "The learned potential PET-OMat, finite-difference Hessian to precondition DFT's relaxation, 2 runs (4 atoms): 12 to 13 s each on 4 vCPUs (AMD EPYC).", "VASP, MS2 relaxation (4 atoms, 216 k-points, 4 steps): 4.2 min on 4 vCPUs (AMD EPYC).", "VASP, MS2 relaxation (4 atoms, 1,280 k-points, 4 steps): 4.5 min on 16 vCPUs (AMD EPYC).", "VASP, MS2 single point with band energies (4 atoms, 480 k-points, bands at 238 k-points): 4.5 min on 4 vCPUs (AMD EPYC).", "Together these used 2.0 vCPU-hours."]}}